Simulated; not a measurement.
{"series": "Cd vacancy at the dislocations of CdTe", "what_changes": "the dislocation", "about": "These values are gathered from the members' own records, and the series may have further members that aren't given here. A pair of members is compared in the methods that have both. The methods disagree on it if two put it in opposite orders, each by more than any stated margin, and it's otherwise too close to tell if one is within that margin. Signs are counted likewise. A percentage is null where the mean size is within the margin. Agreement between methods doesn't show that they're right.", "quantities": [{"quantity": "the binding energy at the best place found, with the Fermi level at mid-gap unless a note says otherwise, in eV (positive for attraction)", "methods_and_checks": ["Plane-wave PAW DFT, on periodic arrays of dislocations 1 to 4 nm apart. r²SCAN relaxed the structures, and the other methods are single points. This kind of calculation missed its small check against measurements. In Si, r²SCAN binds neutral O 44% and neutral B 90% more strongly than measured, and neutral Au 53% more weakly, though measurements average over sites. A weaker check of sites, mostly against images of nitride alloys, passed with 9 of 10: in eight cases in GaN, AlN and diamond (four from one experiment) r²SCAN puts the solute on the observed side of the core, as its size alone would, and in GaN it picks the dislocation that gathers more Al, but not the one that gathers more Mg. Binding energies in other hosts, and the charge levels, are unchecked."], "members": [{"member": "30° Shockley partial (Cd core)", "note": "Its charge is −2 at the core and −2 in the perfect crystal. Its record lists doubts."}, {"member": "30° Shockley partial (Te core)", "note": "Its charge is 0 at the core and −2 in the perfect crystal. Its Fermi level is 57% of the way up the gap.", "r²SCAN": 0.61, "HSE06": 0.89, "dielectric-dependent r²SCAN hybrid": 0.66}, {"member": "Frank partial of interstitial type (Cd core)", "note": "Its charge is 0 at the core and −2 in the perfect crystal. Its Fermi level is 65% of the way up the gap. Its record lists doubts.", "r²SCAN": 1.92, "HSE06": 2.16, "dielectric-dependent r²SCAN hybrid": 1.93}, {"member": "Frank partial of interstitial type (Te core)", "note": "Its charge is 0 at the core and −2 in the perfect crystal. Its record lists doubts.", "r²SCAN": 1.04, "HSE06": 1.3, "dielectric-dependent r²SCAN hybrid": 1.1}, {"member": "perfect screw dislocation (shuffle set)", "note": "Its charge is 0 at the core and −2 in the perfect crystal. Its record lists doubts.", "r²SCAN": 0.69, "HSE06": 1.16, "dielectric-dependent r²SCAN hybrid": 0.93}]}]}